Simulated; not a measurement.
{"formula": "BaSr2Mg2In2", "space_group": "R-3m", "property": "plasma frequency and Fermi velocity", "method": {"name": "r²SCAN", "program": "The DFT code and BoltzTraP2 26.3.1", "known_error": "In our tests on 28 metals, its plasma frequencies missed the measured ones by 13% in the median and were mostly too high, most of all in the magnets Fe and FeSn, at 1.7 and 2.6 times the measured."}, "notes": ["BoltzTraP2 interpolated the bands from 598 irreducible k-points. The sums over the Fermi surface are at 300 K, without spin–orbit coupling. The plasma frequency is Drude's, unscreened. All electrons are taken to have one mean free path λ, which isn't calculated. Correlations that make electrons heavier are left out."], "structure": {"cell": {"a": 5.233, "c": 32.042}, "sites": [["Ba", "3a", 0, 0, 0], ["Sr", "6c", 0, 0, 0.1286], ["Mg", "6c", 0, 0, 0.4072], ["In", "6c", 0, 0, 0.2535]], "relaxed_in": "r²SCAN", "starting_structure": "a calculated one from the Alexandria database"}, "values": {"plasma_frequency_eV": 1.73, "rms_fermi_velocity_1e5_m_per_s": 3.72, "resistivity_times_mean_free_path_1e-16_ohm_m2": 67.3, "lowest_plasma_frequency_eV": 1.66, "highest_plasma_frequency_eV": 1.76, "resistivity_times_mean_free_path_along_best_axis_1e-16_ohm_m2": 64.7, "resistivity_times_mean_free_path_along_worst_axis_1e-16_ohm_m2": 73.2}, "ground_state": {"method": "r²SCAN", "program": "dft", "energy_above_hull_meV_per_atom": 39, "magnetic_order": "none"}, "notes_on_the_results": {"notes": ["The plasma frequency is 1.76 eV in the ab plane and 1.66 along c, with a root mean square of 1.73. On their own k-mesh, these sums have 0.30 states per eV and atom at the Fermi level.", "The resistivity times λ is 64.7 × 10⁻¹⁶ Ω m² in the ab plane and 73.2 along c, with a harmonic mean of 67.3."]}, "run_times": {"this_property": ["r²SCAN single point with band energies, 2 runs (7 atoms, 242 k-points): 21 s (bands at 48 k-points) and 25 s (bands at 88 k-points) on 4 vCPUs (AMD EPYC).", "r²SCAN single point with band energies, 5 runs (7 atoms, 242 k-points): from 14 s (bands at 256 k-points) to 19 s (bands at 320 k-points) on 16 vCPUs (AMD EPYC), summing to 86 s.", "BoltzTraP2, band interpolation and Boltzmann transport, 4 runs (7 atoms, 6 bands): from 3 s (48 irreducible k-points) to 5 s (598 irreducible k-points) on 4 vCPUs (AMD EPYC), summing to 14 s.", "Together these used 27 vCPU-minutes."]}}